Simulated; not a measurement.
{"formula": "In2SnSe4", "space_group": "C2/m", "property": "electric field gradients and quadrupole couplings", "method": {"name": "r²SCAN+rVV10", "program": "dft", "known_error": "In our tests on 74 crystals, 83 quadrupole couplings of various elements lay typically 10% from the measured ones, and within 25% four times in five, though small ones can be far off."}, "notes": ["The gradients are for atoms at rest. Vzz is the tensor's principal value of largest size. A coupling is the size of eQVzz/h, for the isotope's tabulated quadrupole moment Q (Stone, IAEA, INDC(NDS)-0833, 2021). A site's number counts its element's sites in the structure's order.", "Spin–orbit coupling is left out, which can move the gradients at and beside In and Sn. In our tests it moved some heavy elements' by next to nothing, and Bi's in Bi₂Se₃ by over half."], "caution": "Some of these results are doubtful; see the notes after them.", "values": {"sites": {"In": {"Vzz_1e21_V_per_m2": -4.12, "asymmetry": 0.52, "Vzz_axis": "towards a neighbouring Se", "isotope": "115In", "quadrupole_coupling_size_MHz": 76.9, "highest_NQR_line_MHz": 12.5}, "Sn": {"Vzz_1e21_V_per_m2": 3.19, "asymmetry": 0.48}, "Se1": {"Vzz_1e21_V_per_m2": -6.4, "asymmetry": 0.91}, "Se2": {"Vzz_1e21_V_per_m2": -8.14, "asymmetry": 0.69}}}, "structure": {"cell": {"a": 14.916, "b": 4.05, "c": 6.808, "beta": 113.47}, "sites": [["In", "4i", 0.2659, 0, 0.2827], ["Sn", "2a", 0, 0, 0], ["Se", "4i", 0.1302, 0, 0.4623], ["Se", "4i", 0.3563, 0, 0.0085]], "relaxed_in": "r²SCAN+rVV10", "starting_structure": "a calculated one from the Alexandria database"}, "ground_state": {"method": "r²SCAN+rVV10", "program": "dft", "energy_above_hull_meV_per_atom": 38, "magnetic_order": "none"}, "notes_on_the_results": {"notes": ["By Löwdin's projections, In's p orbital along the axis of Vzz holds 0.54 electrons, and the two across it 0.52 each on average. These counts move charge from anions to cations, so they compare only between sites with like neighbours, and to about 0.03 electron. In our tests an imbalance of under 0.2 electron followed the gradient poorly.", "At Sn, Se1 and Se2, a coarser mesh of k-points may change the gradient by up to a quarter, or by 0.04 × 10²¹ V/m² where it is small.", "Where the asymmetry is near 1, Vzz's sign and axis say little.", "The remaining notes are on the crystal's structure and ground state.", "The ground state's bands, in r²SCAN+rVV10, touch or overlap only slightly, and that functional can close a real gap."]}, "run_times": {"this_property": ["r²SCAN+rVV10 single point with electric field gradients, 2 runs (7 atoms): 16 s (1,024 k-points) and 26 s (2,160 k-points) on 16 vCPUs (AMD EPYC).", "r²SCAN+rVV10 single point (7 atoms, 480 k-points): 14 s on 16 vCPUs (AMD EPYC).", "Together these used 15 vCPU-minutes."]}}